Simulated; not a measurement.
{"formula": "Au4GaGe", "space_group": "P2/m", "property": "electric field gradients and quadrupole couplings", "method": {"name": "r²SCAN", "program": "dft", "known_error": "These runs use's own PAW data, which differ from the ground state's."}, "notes": ["The gradients are for atoms at rest. Vzz is the tensor's principal value of largest size. A coupling is the size of eQVzz/h, for the isotope's tabulated quadrupole moment Q (Stone, IAEA, INDC(NDS)-0833, 2021). A site's number counts its element's sites in the structure's order.", "Spin–orbit coupling is left out, which can move the gradients at and beside Au. In our tests it moved some heavy elements' by next to nothing, and Bi's in Bi₂Se₃ by over half."], "caution": "Some of these results are doubtful; see the notes after them.", "values": {"sites": {"Au1": {"Vzz_1e21_V_per_m2": -13.3, "asymmetry": 0.23, "Vzz_axis": "towards a neighbouring Ga", "isotope": "197Au", "quadrupole_coupling_size_MHz": 176, "highest_NQR_line_MHz": 89.0}, "Au2": {"Vzz_1e21_V_per_m2": -10.9, "asymmetry": 0.12, "Vzz_axis": "towards a neighbouring Au", "isotope": "197Au", "quadrupole_coupling_size_MHz": 144, "highest_NQR_line_MHz": 72.4}, "Ga": {"Vzz_1e21_V_per_m2": -9.07, "asymmetry": 0.4, "isotope": "69Ga", "quadrupole_coupling_size_MHz": 37.5, "highest_NQR_line_MHz": 19.2}, "Ge": {"Vzz_1e21_V_per_m2": -10.1, "asymmetry": 0.41, "isotope": "73Ge", "quadrupole_coupling_size_MHz": 48.1, "highest_NQR_line_MHz": 7.9}}}, "structure": {"cell": {"a": 3.894, "b": 3.497, "c": 7.953, "beta": 90.04}, "sites": [["Au", "2m", 0.1017, 0, 0.6707], ["Au", "2n", 0.3924, 0.5, 0.1664], ["Ga", "1a", 0, 0, 0], ["Ge", "1h", 0.5, 0.5, 0.5]], "relaxed_in": "r²SCAN", "starting_structure": "a calculated one from the Alexandria database"}, "ground_state": {"method": "r²SCAN", "program": "dft", "energy_above_hull_meV_per_atom": 88, "magnetic_order": "none"}, "notes_on_the_results": {"notes": ["By Löwdin's projections in the DFT code, Au1's d orbitals hold 9.66 electrons, and dxy + dx²−y² − (dxz + dyz)/2 − dz² is +0.05, with z along the axis of Vzz; Au2's d orbitals hold 9.66 electrons, and dxy + dx²−y² − (dxz + dyz)/2 − dz² is +0.03, with z along the axis of Vzz. These counts move charge from anions to cations, so they compare only between sites with like neighbours, and to about 0.03 electron. A positive imbalance makes Vzz more positive, but uneven p orbitals, which aren't counted, often outweigh it.", "The gradient at Au1 and Au2 is less sure than the known error says. Those of linear gold(I) were 11 to 38% too small, and those of square-planar gold(III) up to 1.9 mm/s off, most of all where the measured one is near zero.", "At Ga and Ge, a coarser mesh of k-points may change the gradient by up to a quarter, or by 0.04 × 10²¹ V/m² where it is small."]}, "run_times": {"this_property": ["r²SCAN single point with electric field gradients (6 atoms, 3,570 k-points): 30 s on 16 vCPUs (Intel Xeon).", "r²SCAN single point with electric field gradients on a coarser k-mesh as a check (6 atoms, 1,664 k-points): 1.7 min on 4 vCPUs (Intel Xeon).", "r²SCAN single point (6 atoms, 800 k-points): 74 s on 4 vCPUs (AMD EPYC).", "Together these used 20 vCPU-minutes."]}}